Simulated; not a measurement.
{"formula": "C10H18Cl4CuN4", "space_group": "P-1", "property": "electric field gradients and quadrupole couplings", "method": {"name": "r²SCAN+rVV10", "program": "dft", "known_error": "In our tests on 74 crystals, none a known magnet or with a U, 83 quadrupole couplings lay typically 10% from the measured ones, but small ones can be far off, and in four salts with nearly degenerate d orbitals Fe's Mössbauer splittings were mostly 1.6 to 3 times too large."}, "notes": ["The gradients are for atoms at rest. Vzz is the tensor's principal value of largest size. A coupling is the size of eQVzz/h, for the isotope's tabulated quadrupole moment Q (Stone, IAEA, INDC(NDS)-0833, 2021). A site's number counts its element's sites in the structure's order.", "The gradients are those of the magnetic state, whose order, uneven filling of the orbitals or slight distortion can give a site a gradient or an asymmetry that the structure's symmetry forbids. Where it makes a site's atoms differ, the largest is given. An NQR line leaves out the hyperfine field of that order, which would split it.", "Our tests had no ²H, and no ¹⁴N in a molecule. Where water or a CH₃, NH₃ or NH₄ group turns, a measured coupling is an average, and can be far smaller.", "The remaining notes are on the crystal's structure and ground state.", "r²SCAN binds monovalent Cu in halides too weakly against divalent Cu and the metal, by 0.3 to 0.5 eV for each Cu atom in our tests against measurement. So it makes the real CuCl, CuBr and CuI unstable, and halides with less Cu too stable.", "Without a U, the gap in r²SCAN+rVV10 of a compound with moments on an open d shell can be several times too narrow.", "r²SCAN+rVV10 can choose the wrong magnetic order, or give one to a crystal that really has none."], "caution": "The crystal's structure or ground state is in some doubt; see the notes after the results.", "values": {"sites": {"N1": {"Vzz_1e21_V_per_m2": -3.45, "asymmetry": 0.78, "isotope": "14N", "quadrupole_coupling_size_MHz": 1.7, "highest_NQR_line_MHz": 1.61}, "N2": {"Vzz_1e21_V_per_m2": -3.85, "asymmetry": 0.55, "isotope": "14N", "quadrupole_coupling_size_MHz": 1.91, "highest_NQR_line_MHz": 1.69}, "N3": {"Vzz_1e21_V_per_m2": -3.71, "asymmetry": 0.6, "isotope": "14N", "quadrupole_coupling_size_MHz": 1.83, "highest_NQR_line_MHz": 1.65}, "N4": {"Vzz_1e21_V_per_m2": -3.81, "asymmetry": 0.62, "isotope": "14N", "quadrupole_coupling_size_MHz": 1.88, "highest_NQR_line_MHz": 1.71}, "H1": {"Vzz_1e21_V_per_m2": 2.62, "asymmetry": 0.03, "isotope": "2H", "quadrupole_coupling_size_MHz": 0.181, "highest_NQR_line_MHz": 0.137}, "H2": {"Vzz_1e21_V_per_m2": 2.77, "asymmetry": 0.04, "isotope": "2H", "quadrupole_coupling_size_MHz": 0.192, "highest_NQR_line_MHz": 0.146}, "H3": {"Vzz_1e21_V_per_m2": 2.81, "asymmetry": 0.03, "isotope": "2H", "quadrupole_coupling_size_MHz": 0.194, "highest_NQR_line_MHz": 0.147}, "H4": {"Vzz_1e21_V_per_m2": 2.79, "asymmetry": 0.14, "isotope": "2H", "quadrupole_coupling_size_MHz": 0.193, "highest_NQR_line_MHz": 0.152}, "H5": {"Vzz_1e21_V_per_m2": 2.77, "asymmetry": 0.04, "isotope": "2H", "quadrupole_coupling_size_MHz": 0.191, "highest_NQR_line_MHz": 0.145}, "H6": {"Vzz_1e21_V_per_m2": 2.81, "asymmetry": 0.04, "isotope": "2H", "quadrupole_coupling_size_MHz": 0.194, "highest_NQR_line_MHz": 0.148}, "H7": {"Vzz_1e21_V_per_m2": 2.87, "asymmetry": 0.08, "isotope": "2H", "quadrupole_coupling_size_MHz": 0.198, "highest_NQR_line_MHz": 0.153}, "H8": {"Vzz_1e21_V_per_m2": 2.69, "asymmetry": 0.03, "isotope": "2H", "quadrupole_coupling_size_MHz": 0.186, "highest_NQR_line_MHz": 0.141}, "H9": {"Vzz_1e21_V_per_m2": 3.11, "asymmetry": 0.13, "isotope": "2H", "quadrupole_coupling_size_MHz": 0.215, "highest_NQR_line_MHz": 0.168}, "H10": {"Vzz_1e21_V_per_m2": 2.63, "asymmetry": 0.05, "isotope": "2H", "quadrupole_coupling_size_MHz": 0.182, "highest_NQR_line_MHz": 0.139}, "H11": {"Vzz_1e21_V_per_m2": 3.02, "asymmetry": 0.14, "isotope": "2H", "quadrupole_coupling_size_MHz": 0.208, "highest_NQR_line_MHz": 0.163}, "H12": {"Vzz_1e21_V_per_m2": 2.77, "asymmetry": 0.03, "isotope": "2H", "quadrupole_coupling_size_MHz": 0.191, "highest_NQR_line_MHz": 0.145}, "H13": {"Vzz_1e21_V_per_m2": 2.72, "asymmetry": 0.05, "isotope": "2H", "quadrupole_coupling_size_MHz": 0.188, "highest_NQR_line_MHz": 0.143}, "H14": {"Vzz_1e21_V_per_m2": 2.94, "asymmetry": 0.14, "isotope": "2H", "quadrupole_coupling_size_MHz": 0.203, "highest_NQR_line_MHz": 0.159}, "H15": {"Vzz_1e21_V_per_m2": 2.75, "asymmetry": 0.03, "isotope": "2H", "quadrupole_coupling_size_MHz": 0.19, "highest_NQR_line_MHz": 0.144}, "H16": {"Vzz_1e21_V_per_m2": 3.0, "asymmetry": 0.08, "isotope": "2H", "quadrupole_coupling_size_MHz": 0.208, "highest_NQR_line_MHz": 0.16}, "H17": {"Vzz_1e21_V_per_m2": 2.82, "asymmetry": 0.09, "isotope": "2H", "quadrupole_coupling_size_MHz": 0.195, "highest_NQR_line_MHz": 0.15}, "H18": {"Vzz_1e21_V_per_m2": 2.96, "asymmetry": 0.07, "isotope": "2H", "quadrupole_coupling_size_MHz": 0.204, "highest_NQR_line_MHz": 0.157}, "Cu": {"Vzz_1e21_V_per_m2": -14.7, "asymmetry": 0.25, "Vzz_axis": "at 69° to its shortest bond (to Cl)", "isotope": "63Cu", "quadrupole_coupling_size_MHz": 78.3, "highest_NQR_line_MHz": 39.6}, "C1": {"Vzz_1e21_V_per_m2": -2.16, "asymmetry": 0.25}, "C2": {"Vzz_1e21_V_per_m2": 1.01, "asymmetry": 0.32}, "C3": {"Vzz_1e21_V_per_m2": 1.63, "asymmetry": 0.41}, "C4": {"Vzz_1e21_V_per_m2": -2.84, "asymmetry": 0.27}, "C5": {"Vzz_1e21_V_per_m2": 1.58, "asymmetry": 0.6}, "C6": {"Vzz_1e21_V_per_m2": -2.15, "asymmetry": 0.23}, "C7": {"Vzz_1e21_V_per_m2": -2.55, "asymmetry": 0.43}, "C8": {"Vzz_1e21_V_per_m2": 1.2, "asymmetry": 0.33}, "C9": {"Vzz_1e21_V_per_m2": -2.81, "asymmetry": 0.34}, "C10": {"Vzz_1e21_V_per_m2": -2.73, "asymmetry": 0.37}, "Cl1": {"Vzz_1e21_V_per_m2": 11.2, "asymmetry": 0.25, "isotope": "35Cl", "quadrupole_coupling_size_MHz": 22.2, "highest_NQR_line_MHz": 11.2}, "Cl2": {"Vzz_1e21_V_per_m2": 12.5, "asymmetry": 0.06, "isotope": "35Cl", "quadrupole_coupling_size_MHz": 24.7, "highest_NQR_line_MHz": 12.3}, "Cl3": {"Vzz_1e21_V_per_m2": 11.2, "asymmetry": 0.15, "isotope": "35Cl", "quadrupole_coupling_size_MHz": 22.0, "highest_NQR_line_MHz": 11.1}, "Cl4": {"Vzz_1e21_V_per_m2": 11.5, "asymmetry": 0.16, "isotope": "35Cl", "quadrupole_coupling_size_MHz": 22.7, "highest_NQR_line_MHz": 11.4}}}, "structure": {"cell": {"a": 7.776, "b": 8.969, "c": 11.922, "alpha": 81.18, "beta": 85.05, "gamma": 72.75}, "sites": [["N", "2i", 0.0408, 0.3737, 0.4014], ["N", "2i", 0.1316, 0.7001, 0.4656], ["N", "2i", 0.2237, 0.9353, 0.0347], ["N", "2i", 0.2972, 0.1241, 0.9286], ["H", "2i", -0.0214, 0.2818, 0.051], ["H", "2i", 0.0404, 0.9632, 0.8075], ["H", "2i", 0.0713, 0.7909, 0.747], ["H", "2i", 0.1568, 0.3775, 0.3538], ["H", "2i", 0.1393, 0.0599, 0.2633], ["H", "2i", 0.1368, 0.9655, 0.5675], ["H", "2i", 0.1632, 0.4849, 0.7129], ["H", "2i", 0.1725, 0.1938, 0.6554], ["H", "2i", 0.1793, 0.7467, 0.3899], ["H", "2i", 0.1728, 0.2784, 0.1161], ["H", "2i", 0.1715, 0.8712, 0.0999], ["H", "2i", 0.2842, 0.005, 0.4524], ["H", "2i", 0.3136, 0.2347, 0.5389], ["H", "2i", 0.3105, 0.2344, 0.9011], ["H", "2i", 0.3641, 0.9427, 0.5915], ["H", "2i", 0.386, 0.5822, 0.541], ["H", "2i", 0.3656, 0.7457, 0.94], ["H", "2i", 0.4617, 0.991, 0.803], ["Cu", "2i", 0.411, 0.5613, 0.2064], ["C", "2i", 0.0409, 0.2863, 0.5029], ["C", "2i", 0.0274, 0.1218, 0.2084], ["C", "2i", 0.093, 0.203, 0.0984], ["C", "2i", 0.133, 0.5573, 0.6323], ["C", "2i", 0.2009, 0.1863, 0.5647], ["C", "2i", 0.2029, 0.0903, 0.0232], ["C", "2i", 0.2422, 0.6043, 0.548], ["C", "2i", 0.2492, 0.0146, 0.5423], ["C", "2i", 0.3322, 0.8696, 0.9469], ["C", "2i", 0.3786, 0.9895, 0.8797], ["Cl", "2i", 0.1102, 0.6566, 0.1899], ["Cl", "2i", 0.3333, 0.4756, 0.8991], ["Cl", "2i", 0.4223, 0.3111, 0.277], ["Cl", "2i", 0.4412, 0.7591, 0.2932]], "relaxed_in": "r²SCAN+rVV10", "starting_structure": "a measured one from the Crystallography Open Database"}, "ground_state": {"method": "r²SCAN+rVV10", "program": "dft", "energy_above_hull_meV_per_atom": 182, "magnetic_order": "ferromagnetic", "kind_of_order_is_decided_in_this_method": false}, "notes_on_the_results": {"notes": ["By Löwdin's projections, Cu's d orbitals hold 9.41 electrons, and dxy + dx²−y² − (dxz + dyz)/2 − dz² is −0.53, with z along the axis of Vzz. These counts move charge from anions to cations, so they compare only between sites with like neighbours, and to about 0.03 electron. A positive imbalance makes Vzz more positive, but uneven p orbitals, which aren't counted, often outweigh it.", "The remaining notes are on the crystal's structure and ground state.", "The magnetic order is undecided, since the lowest states are too close to rank with confidence."]}, "run_times": {"this_property": ["r²SCAN+rVV10 single point with electric field gradients (74 atoms, 60 k-points, spin-polarised): 98 s on 16 vCPUs (AMD EPYC).", "r²SCAN+rVV10 single point (74 atoms, 60 k-points, spin-polarised): 5.2 min on 16 vCPUs (Intel Xeon).", "Together these used 1.8 vCPU-hours."]}}